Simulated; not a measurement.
{"formula": "Sr2Cu4SnAs3", "space_group": "P-4m2", "property": "Mössbauer parameters", "of": {"nucleus": "119Sn"}, "method": {"name": "r²SCAN", "program": "dft", "known_error": "In our tests its isomer shifts missed 27 measured ones by 0.12 mm/s on average, and its splittings were typically a quarter off, and too large for tin(II)."}, "notes": ["The parameters are for atoms at rest. Velocities are for the γ ray of 23.87 keV. The splitting has the sign of eQVzz, for the excited level's tabulated quadrupole moment Q of −132 mb (Stone, IAEA, INDC(NDS)-0833, 2021).", "The isomer shift is against CaSnO₃ or SnO₂, from the density at the nucleus by a straight line that is fitted to the measured shifts of 27 sites. How well it ranks similar crystals hasn't been tested.", "Spin–orbit coupling is left out, which can move the gradients at and beside Sn. In our tests it moved some heavy elements' by next to nothing, and Bi's in Bi₂Se₃ by over half."], "values": {"sites": {"Sn": {"isomer_shift_mm_per_s": 2.23, "quadrupole_splitting_mm_per_s": 2.25, "Vzz_1e21_V_per_m2": -27.1, "asymmetry": 0, "Vzz_axis": "along c"}}}, "structure": {"cell": {"a": 4.297, "c": 10.509}, "sites": [["Sr", "2g", 0, 0.5, 0.2329], ["Cu", "1a", 0, 0, 0], ["Cu", "1b", 0.5, 0.5, 0], ["Cu", "2g", 0, 0.5, 0.6434], ["Sn", "1c", 0.5, 0.5, 0.5], ["As", "1d", 0, 0, 0.5], ["As", "2g", 0, 0.5, 0.8731]], "relaxed_in": "r²SCAN", "starting_structure": "a calculated one from the Alexandria database"}, "ground_state": {"method": "r²SCAN", "program": "dft", "energy_above_hull_meV_per_atom": 35, "magnetic_order": "none"}, "notes_on_the_results": {"notes": ["By Löwdin's projections, Sn's valence shell holds 1.50 s and 2.81 p electrons, of which the p orbital along the axis of Vzz holds 1.20 electrons, and the two across it 0.80 each on average. These counts move charge from anions to cations, so they compare only between sites with like neighbours, and to about 0.03 electron. In our tests such counts followed large changes of a gradient, but not always those of about 10%. In a few test crystals an s electron was worth about +3.6 mm/s of shift, and a p electron −0.4."]}, "run_times": {"this_property": ["r²SCAN single point with electric field gradients (10 atoms, 2,000 k-points): 29 s on 16 vCPUs (AMD EPYC).", "r²SCAN single point with electric field gradients (10 atoms, 968 k-points): 66 s on 4 vCPUs (AMD EPYC).", "r²SCAN single point (10 atoms, 432 k-points): 50 s on 4 vCPUs (AMD EPYC).", "Together these used 15 vCPU-minutes."]}}